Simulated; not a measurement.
{"formula": "Sc2SeS2", "space_group": "Immm", "property": "point defect", "of": {"defect": "Se on S's site"}, "method": {"name": "r²SCAN supercell at one k-point, searched from several starting structures in PBEsol, corrected for its size, and set against HSE06's band edges", "program": "VASP 6.6.1, with our DFT code for the band edges and the permittivity, and pydefect 0.10.1 for the correction", "known_error": "This sort of defect wasn't checked systematically, but donors' levels deeper than 0.1 eV were 0.4 eV from measured ones on average, and anion vacancies' 0.6 eV; formation energies were 0.5 eV off for Schottky and Frenkel pairs, nearly all in halides, and a like calculation of neutral oxygen vacancies was 0.8 eV off."}, "notes": ["Charges from +2 to −2 were calculated, in a supercell of 50 atoms whose images lie 10.9 Å apart. There, at one mean-value k-point, away from Γ, VASP relaxed 16 defect structures with PBEsol, and then, with r²SCAN, the best at each charge that the defect held. A relaxation stops, often at its first step in the second functional, once it is predicted to gain under 4 meV more in the first or 8 meV in the second, and that gain is counted. One that runs out of steps may have up to 50 meV left. The size correction (after Kumagai and Oba) uses a static permittivity of 15 to 22 by axis.", "An electron that might trap itself beside it wasn't sought. Only the nearest neighbours are listed, so longer bonds may be left out.", "The remaining notes are on the crystal's structure and ground state.", "The gap in r²SCAN is typically 20 to 30% too narrow, by our tests."], "values": {"host_band_gap_eV": 2.13, "stable_charges": [0], "transition_levels": [], "formation_energy_with_fermi_level_at_valence_band_top_eV": {"+2": 0.69, "0": 0.06}, "formation_energy_with_fermi_level_in_mid_gap_eV": 0.06, "growth_for_these_energies": {"favours_the_defect": "most", "chemical_potentials_from_elements_at_0_K_eV": {"Se": 0.0, "S": -0.38}, "in_equilibrium_with": ["the phases into which the crystal would decompose, in its place", "solid Sc₂S₃ from the Materials Project", "solid Sc₂Se₃ from the Materials Project"]}}, "structure": {"cell": {"a": 3.765, "b": 5.112, "c": 11.86}, "sites": [["Sc", "4i", 0, 0, 0.1631], ["Se", "2b", 0, 0.5, 0.5], ["S", "4j", 0.5, 0, 0.3098]], "relaxed_in": "r²SCAN", "starting_structure": "a calculated one, made by putting other elements into a structure from the Materials Project or the Crystallography Open Database and relaxing it with the learned potential PET-OMat"}, "ground_state": {"method": "r²SCAN", "program": "our DFT code", "energy_above_hull_meV_per_atom": 13, "magnetic_order": "none"}, "notes_on_the_results": {"notes": ["Aligned by the mean electrostatic potential, HSE06's valence-band top lies 0.27 eV below r²SCAN's, and its conduction-band bottom 0.28 eV above r²SCAN's, whose gap is 1.59 eV with the supercell's settings. Unless it is said below, a deep level stays put while those edges move, so its depth changes by that edge's shift.", "The defect is neutral at every Fermi level, with no level in the gap. No positive state was found to be stable in the gap (though the crossing (+2/0) lies only 0.31 eV inside the valence band).", "At a charge of 0, it has 4 Sc at 2.64 to 2.70 Å, where S had 4 Sc at 2.57 Å.", "At a charge of +2 it or the atoms near it can rearrange, but the best such structure that was found misses being stable by 0.62 eV where it comes nearest: it has 1 S at 2.33 Å and 2 Sc at 2.66 to 2.74 Å, where S had 4 Sc at 2.57 Å (of which 2 Sc are now 2.89 to 3.20 Å away), and lies 0.5 Å off the site, and one S atom has moved 0.7 Å towards the defect's site.", "These energies put the crystal 13 meV per atom above its competing phases of other formulas, which is within the functional's error, so it is taken as level with them, which narrows the chemical potentials' range or fixes them."]}, "run_times": {"this_property": ["Our DFT code, r²SCAN single point (5 atoms, 72 k-points): 5 s on 4 vCPUs (AMD EPYC).", "Our DFT code, HSE06 single point with band energies (5 atoms, 72 k-points, bands at 3 k-points): 80 s on 16 vCPUs (AMD EPYC).", "Our DFT code, r²SCAN single point with band energies (5 atoms, 243 k-points, bands at 4 k-points): 9 s on 4 vCPUs (AMD EPYC).", "Our DFT code, r²SCAN DFPT Γ-point phonons, permittivity and Born charges with their ground state (5 atoms, 144 k-points, further k-points of its own for the field's response): 17 s on 16 vCPUs (AMD EPYC).", "pydefect, finite-size charge corrections, 20 runs: 2 to 4 s each on 4 vCPUs, summing to 56 s.", "Its runs, timed or not, include those on the perfect crystal, and any on an element, but not those behind its hull of competing phases."]}}